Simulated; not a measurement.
{"formula": "PbCuAsS3", "space_group": "Pmn2_1", "property": "a calculation that gave no result", "of": "an insulator's gap by self-consistent GW, with excitons in the screening", "method": {"name": "QSGW with the vertex, starting from the crystal as relaxed in r²SCAN", "program": "our DFT code", "in_general": "Quasiparticle self-consistent GW, with a vertex that adds the attraction between electrons and holes to its screening, and so removes most of plain QSGW's excess. A like method missed measured gaps by 0.3 eV on average over 101 crystals (Großmann and colleagues, 2025). Spin–orbit coupling and phonons, which both narrow gaps, are left out. Our DFT code calculates the first step and VASP the further cycles. Our own scripts extrapolate the first step in plane waves and k-points, add the cycles' change, corrected for their coarse mesh, and interpolate onto denser bands."}, "notes": ["Its times may leave out other runs that it had begun."], "structure": {"cell": {"a": 7.615, "b": 8.148, "c": 8.954}, "sites": [["Pb", "2a", 0, 0.0485, 0], ["Pb", "2a", 0, 0.419, 0.308], ["Cu", "4b", 0.239, 0.226, 0.7304], ["As", "2a", 0, -0.0002, 0.4667], ["As", "2a", 0, 0.5671, 0.8814], ["S", "2a", 0, 0.2472, 0.5828], ["S", "2a", 0, 0.7177, 0.1], ["S", "4b", 0.2249, 0.0467, 0.3039], ["S", "4b", 0.2279, 0.3953, 0.9373]], "relaxed_in": "r²SCAN", "starting_structure": "a measured one from the Crystallography Open Database"}, "notes_on_the_results": {"notes": ["The GW run didn't finish."]}, "run_times": {"this_calculation": ["Our DFT code, G₀W₀@HSE06 quasiparticle energies with their ground state (24 atoms, 4 k-points, 1,394 bands, 100 eV screening cutoff): 42 min on 16 vCPUs (AMD EPYC).", "Our DFT code, G₀W₀@HSE06 quasiparticle energies with their ground state, unfinished (24 atoms, 8 k-points, 100 eV screening cutoff): 6.7 h on 16 vCPUs (Intel Xeon).", "Together these used 118 vCPU-hours."]}}